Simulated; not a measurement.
{"formula": "CdPuO4(OH)2", "space_group": "P1", "property": "band gap", "method": {"name": "HSE06, without phonons or spin–orbit coupling, but for the values that name the coupling", "program": "dft", "known_error": "In our three tests on gaps that end in an empty f level, HSE06 without spin–orbit coupling lay 0 to 1.1 eV above the measured optical gap."}, "notes": ["HSE06's band edges were sought on its k-mesh, at points where the ground state's bands lie at or near their edges, and where its own levels pointed to a narrower gap. So a place that symmetry doesn't fix is usually taken from those bands, and is only rough.", "The change that spin–orbit coupling makes to the gap is from HSE06 made self-consistent with it.", "Coordinates of k are in the reciprocal axes of the conventional cell."], "values": {"band_gap_eV": 2.54, "gap_type": "direct", "valence_top_at": "near k = (0, 0.2, −0.2)", "conduction_bottom_at": "near k = (0, 0.2, −0.2)", "least_direct_gap_eV": 2.54, "band_gap_with_spin_orbit_eV": 2.15, "gap_type_with_spin_orbit": "indirect, but nearly direct", "least_direct_gap_with_spin_orbit_eV": 2.17}, "structure": {"cell": {"a": 5.273, "b": 5.405, "c": 5.847, "alpha": 62.08, "beta": 89.26, "gamma": 62.31}, "sites": [["Cd", "1a", 0, 0, 0], ["Pu", "1a", 0.4917, 0.9973, 0.4938], ["O", "1a", 0.0699, 0.513, 0.2076], ["O", "1a", 0.2478, 0.8932, 0.6912], ["O", "1a", 0.4339, 0.8369, 0.2957], ["O", "1a", 0.5874, 0.1103, 0.7129], ["O", "1a", 0.6955, 0.15, 0.2679], ["O", "1a", 0.9042, 0.492, 0.7715], ["H", "1a", 0.8962, 0.5275, 0.2715], ["H", "1a", 0.988, 0.51, 0.9077]], "relaxed_in": "r²SCAN", "starting_structure": "a calculated one from the Alexandria database"}, "ground_state": {"method": "r²SCAN", "program": "dft", "energy_above_hull_meV_per_atom": 149, "band_gap_eV": 0.76, "band_gap_with_spin_orbit_eV": 0.58, "magnetic_order": "none"}, "notes_on_the_results": {"notes": ["The conduction bands are as low at the zone-boundary point k = (0.5, 0, 0), to within 0.01 eV.", "The coupling changes the ground state's gap by at most a third, and on average narrows its direct gaps by under a third of the least one, so the bands are taken not to be inverted by it."]}, "run_times": {"this_property": ["HSE06 single point with band energies, 2 runs (10 atoms): 47 s (80 k-points, bands at 6 k-points) and 86 s (5×5×5 k-mesh, bands at 9 k-points) on 16 vCPUs (AMD EPYC).", "HSE06+SOC single point with band energies (10 atoms, 80 k-points, bands at 3 k-points): 4.8 min on 16 vCPUs (AMD EPYC).", "Together these used 1.9 vCPU-hours."]}}